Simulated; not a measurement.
{"formula": "Ca2MnIr3Ge4", "space_group": "P-4m2", "property": "relaxed structure and formation energy", "method": {"name": "r²SCAN", "program": "dft", "known_error": "On magnetic metals in our tests, it missed measured formation enthalpies by 0.08 eV per atom and volumes by 2% on average. Its competing phases and elements may have used any of our builds. Put on one zero, their energies agreed within 0.13 meV per atom in nine of ten, but about one magnetic run in fifty ended in another state."}, "notes": ["A learned potential took the relaxation's first steps, and DFT finished it. No distortion of lower symmetry was looked for, except any that an order of spins or orbitals brings, so the crystal may be unstable against one.", "The values with spin–orbit coupling rest on a further run, with no atom moved and the spins started along c. All the others leave it out.", "The hull is built from a list of measured and predicted phases of these elements, in the same method. Most of those were relaxed by a learned potential and then loosely by DFT, which in a few left the potential's cell as it was.", "In our tests the cohesive energies of 22 transition metals missed by 0.4 eV per atom on average, and a compound carries its elements' errors in proportion.", "The states at the Fermi level are averaged over about 0.1 eV.", "A label such as Ir1 counts that element's sites, in the structure's order.", "The formation energy is relative to fcc Ca, antiferromagnetic δ-Mn (lower in r²SCAN than its usual form), fcc Ir and diamond Ge.", "Our list of phases has no other structure of this formula, so none was compared.", "r²SCAN can give a metal moments that are too large, or that the real one lacks, and can choose the wrong order."], "caution": "Some of these results are doubtful; see the notes after them.", "structure": {"cell": {"a": 4.148, "c": 10.54}, "sites": [["Ca", "2g", 0, 0.5, 0.2518], ["Mn", "1a", 0, 0, 0], ["Ir", "1b", 0.5, 0.5, 0], ["Ir", "2g", 0, 0.5, 0.6273], ["Ge", "1c", 0.5, 0.5, 0.5], ["Ge", "1d", 0, 0, 0.5], ["Ge", "2g", 0, 0.5, 0.8624]], "relaxed_in": "r²SCAN", "before_relaxation": {"source": "a calculated one from the Alexandria database", "space_group": "P-4m2", "cell": {"a": 4.18, "c": 10.537}, "sites": [["Ca", "2g", 0, 0.5, 0.2492], ["Mn", "1a", 0, 0, 0], ["Ir", "1b", 0.5, 0.5, 0], ["Ir", "2g", 0, 0.5, 0.6286], ["Ge", "1c", 0.5, 0.5, 0.5], ["Ge", "1d", 0, 0, 0.5], ["Ge", "2g", 0, 0.5, 0.8666]]}}, "values": {"formation_energy_eV_per_atom": -0.61, "energy_above_hull_meV_per_atom": 71, "cohesive_energy_eV_per_atom": 5.04, "band_gap_eV": 0.0, "states_at_fermi_level_per_eV_per_atom": 0.55, "unenhanced_sommerfeld_coefficient_mJ_per_K2_per_mol_of_atoms": 1.3, "density_g_per_cm3": 9.18, "volume_Å3_per_atom": 18.13, "magnetic_order": "antiferromagnetic", "kind_of_order_is_decided_in_this_method": true, "net_moment_μB_per_formula_unit": 0.0, "formation_energy_with_spin_orbit_eV_per_atom": -0.601, "band_gap_with_spin_orbit_eV": 0.0, "states_at_fermi_level_with_spin_orbit_per_eV_per_atom": 0.52, "dimensions_of_bonding": 3, "is_polar": false, "nearest_neighbours_Å": {"Ir–Ge": 2.47, "Mn–Ge": 2.53, "Ca–Ge": 3.17}, "neighbours": {"Ca": "8 Ge (4 at 3.17 and 4 at 3.34 Å), 6 Ir (4 at 3.20 and 2 at 3.37 Å) and 2 Mn at 3.37 Å", "Mn": "4 Ge at 2.53 Å, 4 Ir at 2.93 Å and 4 Ca at 3.37 Å", "Ir1": "4 Ge at 2.53 Å, 4 Mn at 2.93 Å and 4 Ca at 3.37 Å", "Ir2": "5 Ge (4 at 2.47 and 1 at 2.48 Å) and 4 Ca at 3.20 Å", "Ge1 and Ge2": "4 Ir at 2.47 Å, 4 Ge at 2.93 Å and 4 Ca at 3.34 Å [distorted cuboctahedron]", "Ge3": "3 Ir (1 at 2.48 and 2 at 2.53 Å), 2 Mn at 2.53 Å and 4 Ca at 3.17 Å"}, "shortest_distances_of_other_pairs_Å": {"Ir–Ir": 3.98}, "lowest_mixture_of_other_formulas": [{"formula": "CaIr2Ge2", "space_group": "I4/mmm", "share_of_atoms": 0.75, "formation_energy_eV_per_atom": -0.736, "structure_is_from": "the Materials Project"}, {"formula": "CaMn2Ge2", "space_group": "I4/mmm", "share_of_atoms": 0.25, "formation_energy_eV_per_atom": -0.516, "structure_is_from": "the Materials Project"}], "energy_above_that_mixture_meV_per_atom": 71}, "notes_on_the_results": {"notes": ["In its magnetic order, a distortion shifts atoms by up to 0.01 Å, which is averaged out in the structure that is given."]}, "run_times": {"relaxation_and_ground_state": ["The learned potential PET-OMat, first guess at the structure, which DFT may not use (10 atoms): 12 s on 4 vCPUs (AMD EPYC).", "r²SCAN single point, 6 runs (10 atoms, spin-polarised): from 14 s (64 k-points) to 27 s (288 k-points, light settings) on 4 vCPUs (AMD EPYC), summing to 2.1 min.", "r²SCAN single point, 11 runs (spin-polarised): from 17 s (10 atoms, 486 k-points) to 68 s (20 atoms, 288 k-points) on 16 vCPUs (AMD EPYC), summing to 5.7 min.", "r²SCAN relaxation, 2 runs (spin-polarised, 4 steps): 19 s (10 atoms, 200 k-points) and 57 s (20 atoms, 120 k-points) on 16 vCPUs (AMD EPYC).", "r²SCAN single point (20 atoms, 288 k-points, spin-polarised): 3.7 min on 16 vCPUs (AMD EPYC).", "r²SCAN single point with band energies (20 atoms, 288 k-points, bands at 147 k-points, spin-polarised): 2.5 min on 16 vCPUs (AMD EPYC).", "r²SCAN single point with density of states (20 atoms, 72 k-points, 576-point k-mesh for the density of states, spin-polarised): 86 s on 16 vCPUs (AMD EPYC).", "r²SCAN+SOC single point with density of states (20 atoms, 72 k-points, 576-point k-mesh for the density of states): 3.1 min on 16 vCPUs (AMD EPYC).", "Together these used 4.9 vCPU-hours."]}}